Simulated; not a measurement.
{"formula": "LaO(O2)", "space_group": "Cmcm", "property": "magnetic ground state among collinear orders", "method": {"name": "r²SCAN", "program": "dft", "known_error": "On insulators without a U in our tests, it told rightly whether a magnet has a net moment or is an antiferromagnet in 124 of 135, missed measured ordered moments by 0.4 μB on average, and gave an order to 9 of 22 that really have none. Its competing phases and elements may have used one too. Put on one zero, their energies agreed within 0.13 meV per atom in nine of ten, but about one magnetic run in fifty ended in another state."}, "notes": ["The moments are spins alone, and a site's is that within a sphere whose radius is about 0.4 of its atom's shortest bond.", "A label such as O2 counts that element's sites, in the structure's order.", "Where the moments lie on non-metals, the gap in r²SCAN can be far narrower than a hybrid functional's."], "caution": "Some of these results are doubtful; see the notes after them.", "values": {"magnetic_order": "antiferromagnetic", "kind_of_order_is_decided_in_this_method": false, "net_moment_μB_per_formula_unit": 0.0, "site_moments_μB": {"O2": [0.33, -0.33]}, "list_of_orders": [{"order": "the ground state's order (spins opposed in none of the O2–O2 pairs at 2.52 Å, all at 2.77 Å, all at 5.41 Å and half at 5.43 Å)", "energy_meV_per_magnetic_atom": -0.9}, {"order": "spins opposed in none of the O2–O2 pairs at 2.52 Å, none at 2.77 Å, none at 5.41 Å and all at 5.43 Å", "energy_meV_per_magnetic_atom": -0.1}, {"order": "parallel spins", "energy_meV_per_magnetic_atom": 0}, {"order": "spins opposed in 1/4 of the O2–O2 pairs at 2.52 Å, none at 2.77 Å, none at 5.41 Å and 3/4 at 5.43 Å", "energy_meV_per_magnetic_atom": 42}]}, "structure": {"cell": {"a": 4.089, "b": 12.915, "c": 4.079}, "sites": [["La", "4c", 0, 0.1538, 0.25], ["O", "4c", 0, 0.741, 0.25], ["O", "8g", 0.1614, 0.4429, 0.25]], "relaxed_in": "r²SCAN", "starting_structure": "a calculated one from the Alexandria database"}, "ground_state": {"method": "r²SCAN", "program": "dft", "energy_above_hull_meV_per_atom": 59}, "notes_on_the_results": {"notes": ["By their coarse meshes of k-points, the list's energies can be several meV off.", "The crystal's relaxation began in space group P2_1/m with 8 atoms in the primitive cell, and ended within 0.03 Å of the higher symmetry of space group Cmcm.", "The magnetic order is undecided, since the lowest states are too close to rank with confidence. One of them has a net moment of 1.0 μB per formula unit, and the values are for another. Spins are parallel out to 2.52 Å, and opposed in all of the O2–O2 pairs at 2.77 Å and in none at 2.84 Å.", "This is the lowest state found from 11 collinear starts. The list's distances and energies, per magnetic atom, are from rougher runs with fewer k-points, on the structure relaxed from parallel spins. With the two compared states relaxed and with the full k-points, this state lies 0.9 meV per magnetic atom below parallel spins. The gap depends on the order: in r²SCAN and on the same k-points, another state, with a net moment of 1.0 μB per formula unit, has a gap that is 0.27 eV narrower. In the rougher runs, an opposed order at −0.9 meV per magnetic atom has a gap in r²SCAN that is 0.32 eV wider than parallel spins'. The list leaves out further states, from +74 up. In the list, the state at +42 is a metal. The atoms that count as magnetic here are 2/3 of the O."]}}